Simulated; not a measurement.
{"formula": "Fe4Co3", "space_group": "R-3m", "property": "magnetic moments under pressure", "method": {"name": "r²SCAN, from cells of slightly less and more volume with the shape and atoms relaxed, at 0 K", "program": "dft", "known_error": "In our tests of r²SCAN on three strongly magnetic metals, the net moment's fall with pressure was within 12% of the measured one in two of them, but three times too small in YFe₂, and in 29 crystals whose d ln m/d ln V was 1 or more, another meta-GGA found no magnetic order in half, and typically differed by a factor of two in the rest."}, "notes": ["The remaining notes are on the crystal's structure and ground state.", "r²SCAN puts the magnetic metals Cr, Fe and Co too low in energy beside many of their compounds, so one that has been made can seem unstable, most of all where that element is among its competing phases.", "r²SCAN can give a metal moments that are too large, or that the real one lacks, and can choose the wrong order."], "caution": "The crystal's structure or ground state is in some doubt; see the notes after the results.", "structure": {"cell": {"a": 4.012, "c": 17.155}, "sites": [["Fe", "6c", 0, 0, 0.143], ["Fe", "6c", 0, 0, 0.4275], ["Co", "3a", 0, 0, 0], ["Co", "6c", 0, 0, 0.286]], "relaxed_in": "r²SCAN", "starting_structure": "a calculated one from the Alexandria database"}, "values": {"log_moment_slope_with_log_volume": 0.37, "hydrostatic_bulk_modulus_GPa": 201}, "ground_state": {"method": "r²SCAN", "program": "dft", "energy_above_hull_meV_per_atom": 89, "magnetic_order": "ferromagnetic"}, "notes_on_the_results": {"notes": ["With 2% less and more volume (steps of 0.02 in ln V), and the shape and atoms relaxed, in the same magnetic order, the pressure changes by +4.25 and −3.79 GPa, which is a bulk modulus of 201 GPa. Each 1% of volume changes a by 0.33% and c by 0.34%.", "The integral of the spin density's size, which is 2.65 μB per atom, changes by −0.70% when squeezed and by +0.78% when stretched, so d ln m/d ln V is 0.37. The net moment changes by −0.074 and +0.096 μB per formula unit.", "The remaining notes are on the crystal's structure and ground state.", "Another structure of this formula, one from Alexandria in space group I4/mmm, lies 83 meV per atom below the crystal."]}, "run_times": {"this_property": ["r²SCAN relaxation in a fixed cell, 5 runs (7 atoms, 1,323 k-points, spin-polarised): from 11 s (1 step) to 21 s (4 steps) on 16 vCPUs (AMD EPYC), summing to 79 s."]}}